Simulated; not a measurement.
{"material": "amorphous Ti₈₄Zr₁₆ oxide", "family": "amorphous high-κ oxides", "design": {"base": "Ti", "second": "Zr", "second_percent": 16, "third": null, "third_percent": 0, "fourth": null, "fourth_percent": 0, "nitrogen": 0}, "nominal_atomic_percent": {"O": 66.67, "Ti": 28.0, "Zr": 5.33}, "method": "One cell of this glass, which learned potentials quenched from the melt and DFT then relaxed. One cell's values scatter about the glass's. Springs kept the hot anions from pairing. So fast a quench leaves more disorder than a real glass has, and the composition may really crystallise or unmix. VASP then calculated the cells in r²SCAN+rVV10 at one k-point, without spin. A cell counts as relaxed if no force is over 0.15 eV/Å. A learned potential proposes how the ions follow a strain or a field, and directions in which it slides are pinned. That can leave one cell's modulus a fifth too high. The moduli are Voigt's averages, an upper bound. Neighbours are counted within 1.32 times the cation's usual distance to its three nearest anions, and their means are over the cations. The mean bond length averages each kind of bond's median. The formation energy is from the elements' crystals and molecules, whose runs had their own cutoff and k-meshes, with no correction. The electrons' responses are plain r²SCAN's. The spectrum is of independent electrons on a finer mesh, with the empty bands raised by HSE06's shift. Tauc's line is fitted where α is 30,000 to 200,000 per cm, and no gap is given where it ends well below the cells' lowest transitions. The index is at 633 nm, from ε∞ in a finite field, with that spectrum's dispersion.", "check_against_measurements": {"summary": "Against measurements on dense films and bulk glasses of oxides and oxynitrides, this method's mean error, and its root-mean-square error in a change, were: density 1% low and 5% (45 cases); Young's modulus 18% low and 21% (29 cases); index 1% high and 3% (34 cases); dielectric constant κ 3% low and 37% (76 cases); Tauc gap 13% low and 23% (31 cases, and 1 with no value). Over amorphous materials of all sorts, they were 1% high and 2% for 50 bond lengths, and 1% high and 13% for 53 coordination numbers. No formation energy or thermal conductivity was compared.", "properties": {"density": {"bar": "met", "least_change_taken_as_resolved": "12%"}, "Young's modulus": {"bar": "missed, with an error in a change of 21% (23% among films), against a bar of 11% and 64% for predicting no change", "least_change_taken_as_resolved": "26%"}, "refractive index": {"bar": "missed, with an error in a change of 4.1% among films, against a bar of 3.5% and 19% for predicting no change", "least_change_taken_as_resolved": "7%"}, "dielectric constant κ": {"bar": "missed, with an error in a change of 37% (45% among films), against a bar of 15% and 90% for predicting no change", "least_change_taken_as_resolved": "57%"}, "Tauc gap": {"bar": "missed, with an error in a change of 23%, against a bar of 9% and 39% for predicting no change", "least_change_taken_as_resolved": "26%"}, "mean bond length": {"bar": "missed, with an error in a change of 2.7% among films, against a bar of 2% and 22% for predicting no change", "least_change_taken_as_resolved": "4%"}, "mean coordination number": {"bar": "missed, with an error in a change of 13% (15% among films), against a bar of 10% and 69% for predicting no change", "least_change_taken_as_resolved": "17%"}}}, "atoms_in_the_cell": {"O": 66, "Ti": 28, "Zr": 5}, "density_g_per_cm3": 4.3, "youngs_modulus_gpa": 104.018, "mean_coordination": 5.788, "mean_bond_length_angstrom": 1.985, "formation_energy_ev_per_atom": -3.35, "static_dielectric_constant": 32.789, "refractive_index": 2.421, "tauc_gap_ev": 4.14, "bulk_modulus_gpa": 78.027, "shear_modulus_gpa": 40.701, "electronic_dielectric_constant": 5.522, "hse06_gap_between_levels_at_gamma_ev": 4.164, "failures": [], "structure_from_the_learned_potential": {"cubic_cell_side_angstrom": 10.316, "positions_angstrom": {"O": [[5.271, 2.977, 9.719], [2.652, 2.106, 3.733], [2.79, 2.163, 9.188], [1.413, 0.534, 6.187], [8.066, 3.241, 2.016], [3.644, 4.522, 8.198], [7.544, 9.684, 0.071], [5.563, 3.162, 6.587], [8.666, 2.56, 7.098], [7.669, 8.211, 4.749], [3.209, 8.551, 7.333], [5.503, 6.521, 8.233], [8.575, 9.895, 8.1], [6.988, 2.769, 4.503], [3.932, 5.92, 6.207], [7.343, 5.99, 3.062], [10.303, 8.809, 5.605], [4.392, 3.826, 4.23], [8.541, 7.226, 9.82], [4.371, 5.293, 0.427], [3.818, 1.107, 7.258], [1.725, 5.242, 2.771], [10.031, 0.458, 0.508], [7.063, 5.279, 0.028], [5.099, 1.417, 3.335], [8.762, 4.591, 5.152], [6.953, 10.038, 3.042], [6.31, 1.011, 8.175], [1.769, 5.231, 10.271], [1.46, 6.477, 7.537], [9.708, 5.713, 1.686], [3.602, 7.702, 9.929], [5.901, 0.405, 5.508], [2.096, 7.689, 5.028], [0.341, 3.011, 2.276], [8.897, 6.694, 6.791], [4.686, 0.005, 10.267], [0.758, 10.082, 3.619], [4.419, 6.246, 3.215], [2.157, 0.573, 1.499], [4.98, 8.118, 4.98], [8.867, 8.282, 1.981], [0.388, 1.263, 8.236], [9.794, 6.665, 4.294], [0.265, 2.78, 4.735], [1.083, 3.637, 7.699], [8.285, 2.719, 9.881], [6.158, 8.696, 7.285], [6.265, 7.608, 0.971], [8.605, 0.25, 5.663], [0.909, 7.87, 0.126], [7.113, 4.689, 7.648], [1.334, 5.333, 5.249], [9.007, 1.093, 2.9], [9.541, 4.874, 8.796], [6.354, 5.466, 5.388], [4.626, 9.229, 2.287], [0.418, 2.761, 10.218], [3.511, 10.216, 4.66], [2.234, 7.605, 2.326], [3.061, 3.058, 1.202], [0.368, 8.764, 8.084], [2.167, 9.865, 9.501], [5.655, 3.83, 2.112], [6.54, 1.482, 1.211], [2.805, 3.098, 6.127]], "Ti": [[9.945, 10.256, 6.914], [9.723, 3.026, 8.58], [6.727, 3.506, 0.468], [2.234, 4.824, 6.861], [5.205, 6.694, 10.093], [5.2, 4.888, 7.172], [5.682, 5.051, 3.585], [7.165, 1.772, 2.99], [1.88, 9.525, 4.971], [4.035, 2.792, 2.673], [0.874, 1.733, 3.483], [0.335, 6.997, 6.013], [3.183, 4.097, 10.042], [7.557, 3.545, 6.09], [4.687, 7.724, 6.735], [2.075, 1.922, 7.372], [2.698, 6.455, 3.735], [9.363, 2.199, 1.087], [6.198, 9.96, 1.103], [5.243, 9.625, 4.048], [1.986, 8.089, 8.655], [1.055, 6.302, 1.201], [7.996, 6.786, 1.41], [7.019, 10.203, 6.957], [7.961, 6.475, 4.925], [4.746, 1.339, 8.951], [8.23, 5.928, 8.477], [1.484, 1.122, 10.235]], "Zr": [[10.245, 4.558, 3.726], [9.396, 9.068, 9.86], [8.969, 9.446, 3.767], [3.036, 9.118, 1.051], [4.423, 1.945, 5.375]]}}, "structure_relaxed_by_dft": {"cubic_cell_side_angstrom": 10.328, "positions_angstrom": {"O": [[5.368, 2.919, 9.685], [2.656, 2.099, 3.749], [2.83, 2.141, 9.211], [1.403, 0.565, 6.157], [8.108, 3.252, 2.044], [3.653, 4.48, 8.221], [7.59, 9.687, 0.038], [5.568, 3.138, 6.609], [8.708, 2.576, 7.14], [7.574, 8.294, 4.769], [3.242, 8.508, 7.336], [5.459, 6.495, 8.231], [8.589, 9.83, 8.047], [6.953, 2.741, 4.538], [3.841, 5.862, 6.207], [7.36, 6.02, 3.075], [10.277, 8.855, 5.594], [4.415, 3.811, 4.218], [8.578, 7.239, 9.836], [4.423, 5.235, 0.357], [3.821, 1.097, 7.24], [1.723, 5.46, 2.986], [10.059, 0.461, 0.507], [7.137, 5.256, 0.002], [5.099, 1.387, 3.311], [8.644, 4.609, 5.124], [6.995, 10.085, 3.036], [6.328, 0.901, 8.111], [1.777, 5.279, 0.064], [1.49, 6.485, 7.633], [9.748, 5.75, 1.732], [3.604, 7.691, 9.943], [5.884, 0.365, 5.488], [2.033, 7.668, 5.015], [0.367, 3.079, 2.341], [8.851, 6.714, 6.839], [4.75, 0.011, 10.253], [0.764, 10.117, 3.607], [4.521, 6.187, 3.036], [2.216, 0.613, 1.471], [4.79, 8.029, 4.855], [8.869, 8.298, 1.999], [0.397, 1.244, 8.264], [9.711, 6.745, 4.367], [0.238, 2.838, 4.805], [1.14, 3.61, 7.823], [8.345, 2.712, 9.929], [6.164, 8.591, 7.172], [6.298, 7.592, 0.938], [8.605, 0.298, 5.65], [0.885, 7.873, 0.104], [7.095, 4.692, 7.636], [1.001, 5.295, 5.518], [9.045, 1.119, 2.914], [9.55, 4.871, 8.824], [6.27, 5.549, 5.395], [4.714, 9.249, 2.263], [0.467, 2.77, 10.268], [3.51, 10.2, 4.636], [2.329, 7.751, 2.26], [3.074, 3.106, 1.209], [0.409, 8.744, 8.009], [2.18, 9.872, 9.488], [5.707, 3.759, 2.111], [6.607, 1.479, 1.196], [2.792, 3.104, 6.126]], "Ti": [[9.951, 10.294, 6.891], [9.775, 3.019, 8.615], [6.758, 3.476, 0.467], [2.189, 4.829, 6.853], [5.188, 6.69, 10.081], [5.173, 4.853, 7.189], [5.731, 5.023, 3.572], [7.166, 1.799, 3.002], [1.864, 9.532, 4.958], [4.024, 2.776, 2.675], [0.838, 1.789, 3.558], [0.26, 7.039, 6.164], [3.124, 4.103, 10.039], [7.56, 3.523, 6.139], [4.663, 7.657, 6.658], [2.094, 1.917, 7.381], [2.877, 6.699, 3.646], [9.418, 2.218, 1.142], [6.275, 9.982, 1.106], [5.265, 9.597, 4.038], [2.006, 8.067, 8.666], [1.063, 6.383, 1.264], [8.0, 6.804, 1.417], [7.035, 10.116, 6.889], [7.906, 6.549, 4.976], [4.788, 1.33, 8.912], [8.197, 5.884, 8.577], [1.495, 1.123, 10.23]], "Zr": [[10.207, 4.645, 3.792], [9.435, 9.08, 9.835], [8.987, 9.456, 3.769], [3.141, 9.227, 0.981], [4.426, 1.934, 5.351]]}}, "run_times": ["melt and quench on the learned potential PET-MAD-S 1.6 (with VASP's single points, to correct its pressure), 6 runs (99 to 102 atoms): 4,089 to 6,876 s each on 4 vCPUs (AMD EPYC, Intel Xeon).", "r²SCAN+rVV10 relaxation in VASP, 6 runs (99 to 102 atoms): 450 to 7,457 s each on 16 vCPUs (AMD EPYC, Intel Xeon).", "r²SCAN response to a field in VASP, 4 runs (99 to 102 atoms): 973 to 2,160 s each on 16 vCPUs (AMD EPYC, Intel Xeon).", "r²SCAN+rVV10 force constants in VASP, 4 runs (99 to 102 atoms): 817 to 1,548 s each on 16 vCPUs (AMD EPYC, Intel Xeon).", "r²SCAN+rVV10 elastic constants in VASP, 6 runs (99 to 102 atoms): 1,813 to 4,599 s each on 16 vCPUs (AMD EPYC, Intel Xeon).", "HSE06 levels in VASP, 4 runs (99 to 102 atoms): 216 to 424 s each on 16 vCPUs (AMD EPYC, Intel Xeon).", "r²SCAN optical spectrum in VASP, 4 runs (99 to 102 atoms): 732 to 1,068 s each on 16 vCPUs (AMD EPYC, Intel Xeon)."]}